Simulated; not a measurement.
{"formula": "Pt4CuZn8", "space_group": "Pmm2", "property": "relaxed structure and formation energy", "method": {"name": "r²SCAN", "program": "our DFT code", "known_error": "On alloys and other crystals with few anions or none in our tests, it missed measured formation enthalpies by 0.05 eV per atom and volumes by 1.5% on average. Its competing phases and elements may have used any of our builds. Put on one zero, their energies agreed within 0.13 meV per atom in nine of ten, but about one magnetic run in fifty ended in another state."}, "notes": ["A learned potential took the relaxation's first steps, and DFT finished it. No distortion of lower symmetry was looked for, except any that an order of spins or orbitals brings, so the crystal may be unstable against one.", "The values with spin–orbit coupling rest on a further run, with no atom moved. All the others leave it out. In our tests on six compounds, our DFT code and VASP differed by 0.01 eV per atom on average in the coupling's effect on the formation energy.", "The hull is built from a list of measured and predicted phases of these elements, in the same method. Most of those were relaxed by a learned potential and then loosely by DFT, which in a few left the potential's cell as it was.", "In our tests the cohesive energies of 22 transition metals missed by 0.4 eV per atom on average, and a compound carries its elements' errors in proportion.", "The states at the Fermi level are averaged over about 0.1 eV.", "A label such as Pt1 counts that element's sites, in the structure's order.", "The formation energy is relative to fcc Pt, fcc Cu and hcp Zn.", "Our list of phases has no other structure of this formula, so none was compared."], "structure": {"cell": {"a": 2.776, "b": 4.277, "c": 15.751}, "sites": [["Pt", "1a", 0, 0, 0], ["Pt", "1b", 0, 0.5, 0.1909], ["Pt", "1c", 0.5, 0, 0.4339], ["Pt", "1d", 0.5, 0.5, 0.6454], ["Cu", "1a", 0, 0, 0.7293], ["Zn", "1a", 0, 0, 0.29], ["Zn", "1a", 0, 0, 0.5803], ["Zn", "1b", 0, 0.5, 0.4919], ["Zn", "1b", 0, 0.5, 0.7969], ["Zn", "1c", 0.5, 0, 0.1419], ["Zn", "1c", 0.5, 0, 0.8632], ["Zn", "1d", 0.5, 0.5, 0.0306], ["Zn", "1d", 0.5, 0.5, 0.3362]], "relaxed_in": "r²SCAN", "before_relaxation": {"source": "a calculated one from the Alexandria database", "space_group": "Pmm2", "cell": {"a": 2.806, "b": 4.356, "c": 15.942}, "sites": [["Pt", "1a", 0, 0, 0], ["Pt", "1b", 0, 0.5, 0.1913], ["Pt", "1c", 0.5, 0, 0.4326], ["Pt", "1d", 0.5, 0.5, 0.6431], ["Cu", "1a", 0, 0, 0.7283], ["Zn", "1a", 0, 0, 0.289], ["Zn", "1a", 0, 0, 0.5789], ["Zn", "1b", 0, 0.5, 0.4904], ["Zn", "1b", 0, 0.5, 0.7948], ["Zn", "1c", 0.5, 0, 0.1416], ["Zn", "1c", 0.5, 0, 0.8628], ["Zn", "1d", 0.5, 0.5, 0.0292], ["Zn", "1d", 0.5, 0.5, 0.3365]]}}, "values": {"formation_energy_eV_per_atom": -0.401, "energy_above_hull_meV_per_atom": 77, "cohesive_energy_eV_per_atom": 3.35, "band_gap_eV": 0.0, "states_at_fermi_level_per_eV_per_atom": 0.23, "unenhanced_sommerfeld_coefficient_mJ_per_K2_per_mol_of_atoms": 0.54, "density_g_per_cm3": 12.14, "volume_Å3_per_atom": 14.39, "magnetic_order": "none", "formation_energy_with_spin_orbit_eV_per_atom": -0.38, "band_gap_with_spin_orbit_eV": 0.0, "states_at_fermi_level_with_spin_orbit_per_eV_per_atom": 0.24, "dimensions_of_bonding": 3, "is_polar": true, "nearest_neighbours_Å": {"Cu–Zn": 2.35, "Zn–Zn": 2.55, "Pt–Zn": 2.56}, "neighbours": {"Pt1": "8 Zn (2 at 2.56, 4 at 2.59 and 2 at 2.63 Å) and 2 Pt at 2.78 Å", "Pt2": "10 Zn at 2.65 to 2.88 Å and 2 Pt at 2.78 Å [anticuboctahedron]", "Pt3": "10 Zn at 2.63 to 2.71 Å and 2 Pt at 2.78 Å [anticuboctahedron]", "Pt4": "8 Zn (4 at 2.75, 2 at 2.76 and 2 at 2.79 Å), 2 Pt at 2.78 Å and 4 Cu at 2.87 Å", "Cu": "5 Zn (1 at 2.35, 2 at 2.39 and 2 at 2.52 Å), 2 Cu at 2.78 Å and 4 Pt at 2.87 Å", "Zn1 and Zn8": "4 Pt at 2.63 to 2.68 Å and 8 Zn at 2.65 to 2.82 Å [anticuboctahedron]", "Zn2": "1 Cu at 2.35 Å, 4 Zn (2 at 2.55 and 2 at 2.78 Å) and 6 Pt (2 at 2.69 and 4 at 2.75 Å)", "Zn3": "6 Zn (2 at 2.55, 2 at 2.78 and 2 at 2.82 Å) and 6 Pt (4 at 2.71 and 2 at 2.79 Å) [anticuboctahedron]", "Zn4": "2 Cu at 2.39 Å (127° apart), 6 Zn (4 at 2.76 and 2 at 2.78 Å) and 2 Pt at 2.76 Å", "Zn5": "6 Pt (2 at 2.63 and 4 at 2.66 Å) and 6 Zn (2 at 2.71, 2 at 2.76 and 2 at 2.78 Å) [anticuboctahedron]", "Zn6": "2 Cu at 2.52 Å, 2 Pt at 2.56 Å and 6 Zn (4 at 2.76 and 2 at 2.78 Å)", "Zn7": "6 Pt (4 at 2.59 and 2 at 2.88 Å) and 4 Zn (2 at 2.76 and 2 at 2.78 Å)"}, "lowest_mixture_of_other_formulas": [{"formula": "PtZn2", "space_group": "Cmcm", "share_of_atoms": 0.692, "formation_energy_eV_per_atom": -0.512, "structure_is_from": "Alexandria"}, {"formula": "PtCuZn2", "space_group": "I4/mmm", "share_of_atoms": 0.308, "formation_energy_eV_per_atom": -0.401, "structure_is_from": "Alexandria"}], "energy_above_that_mixture_meV_per_atom": 77}, "notes_on_the_results": {"notes": ["No lower state came from starting with parallel spins."]}, "run_times": {"relaxation_and_ground_state": ["The learned potential PET-MAD, first guess at the structure, which DFT may not use (13 atoms): 11 s on 4 vCPUs (Intel Xeon).", "Our DFT code, r²SCAN single point, 4 runs (13 atoms): from 28 s (176 k-points, light settings) to 50 s (176 k-points, spin-polarised, light settings) on 4 vCPUs (Intel Xeon), summing to 2.8 min.", "Our DFT code, r²SCAN single point (13 atoms, 540 k-points): 22 s on 16 vCPUs (Intel Xeon).", "Our DFT code, r²SCAN relaxation (13 atoms, 220 k-points, 4 steps): 19 s on 16 vCPUs (Intel Xeon).", "Our DFT code, r²SCAN single point with band energies (13 atoms, 240 k-points, bands at 234 k-points): 39 s on 16 vCPUs (Intel Xeon).", "Our DFT code, r²SCAN single point with density of states (13 atoms, 126 k-points, 1,008-point k-mesh for the density of states): 26 s on 16 vCPUs (Intel Xeon).", "Our DFT code, r²SCAN+SOC single point with density of states (13 atoms, 126 k-points, 1,008-point k-mesh for the density of states): 2.1 min on 16 vCPUs (Intel Xeon).", "Together these used 75 vCPU-minutes."]}}